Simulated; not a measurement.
{"formula": "Ca6PdGe2", "space_group": "P-62m", "property": "relaxed structure and formation energy", "method": {"name": "r²SCAN", "program": "dft", "known_error": "On alloys and other crystals with few anions or none in our tests, it missed measured formation enthalpies by 0.05 eV per atom and volumes by 1.5% on average. Its competing phases and elements may have used any of our builds. Put on one zero, their energies agreed within 0.13 meV per atom in nine of ten, but about one magnetic run in fifty ended in another state."}, "notes": ["A learned potential took the relaxation's first steps, and DFT finished it. No distortion of lower symmetry was looked for, except any that an order of spins or orbitals brings, so the crystal may be unstable against one.", "The hull is built from a list of measured and predicted phases of these elements, in the same method. Most of those were relaxed by a learned potential and then loosely by DFT, which in a few left the potential's cell as it was.", "In our tests the cohesive energies of 22 transition metals missed by 0.4 eV per atom on average, and a compound carries its elements' errors in proportion.", "The states at the Fermi level are averaged over about 0.1 eV.", "A label such as Ca1 counts that element's sites, in the structure's order.", "The formation energy is relative to fcc Ca, fcc Pd (ferromagnetic in r²SCAN, unlike the real metal; the moments lower that metal by about 10 meV per Pd atom) and diamond Ge.", "Our list of phases has no other structure of this formula, so none was compared.", "r²SCAN can give a metal moments that are too large, or that the real one lacks, and can choose the wrong order."], "caution": "Some of these results are doubtful; see the notes after them.", "structure": {"cell": {"a": 7.956, "c": 4.55}, "sites": [["Ca", "3f", 0.418, 0, 0], ["Ca", "3g", 0.7424, 0, 0.5], ["Pd", "1a", 0, 0, 0], ["Ge", "2d", "1/3", "2/3", 0.5]], "relaxed_in": "r²SCAN", "before_relaxation": {"source": "a calculated one from the Open Quantum Materials Database", "space_group": "P-62m", "cell": {"a": 8.035, "c": 4.523}, "sites": [["Ca", "3f", 0.4127, 0, 0], ["Ca", "3g", 0.7431, 0, 0.5], ["Pd", "1a", 0, 0, 0], ["Ge", "2d", "1/3", "2/3", 0.5]]}}, "values": {"formation_energy_eV_per_atom": -0.559, "energy_above_hull_meV_per_atom": 104, "cohesive_energy_eV_per_atom": 3.27, "band_gap_eV": 0.0, "states_at_fermi_level_per_eV_per_atom": 0.78, "unenhanced_sommerfeld_coefficient_mJ_per_K2_per_mol_of_atoms": 1.84, "density_g_per_cm3": 3.28, "volume_Å3_per_atom": 27.72, "magnetic_order": "ferrimagnetic", "kind_of_order_is_decided_in_this_method": false, "net_moment_μB_per_formula_unit": 0.22, "dimensions_of_bonding": 3, "is_polar": false, "nearest_neighbours_Å": {"Ca–Ge": 3.0, "Ca–Pd": 3.06}, "neighbours": {"Ca1": "4 Ge at 3.30 Å, 1 Pd at 3.33 Å and 6 Ca (2 at 3.44 and 4 at 3.69 Å)", "Ca2": "2 Ge at 3.00 Å, 2 Pd at 3.06 Å and 8 Ca (2 at 3.44, 2 at 3.55 and 4 at 3.69 Å)", "Pd": "9 Ca (6 at 3.06 and 3 at 3.33 Å) [tricapped trigonal prism]", "Ge": "9 Ca (3 at 3.00 and 6 at 3.30 Å) [tricapped trigonal prism]"}, "lowest_mixture_of_other_formulas": [{"formula": "Ca2Ge", "space_group": "Pnma", "share_of_atoms": 0.667, "formation_energy_eV_per_atom": -0.723, "structure_is_from": "the Materials Project"}, {"formula": "Ca7Pd3", "space_group": "Pnma", "share_of_atoms": 0.222, "formation_energy_eV_per_atom": -0.503, "structure_is_by_analogy": true}, {"formula": "Ca3Pd2", "space_group": "R-3", "share_of_atoms": 0.111, "formation_energy_eV_per_atom": -0.621, "structure_is_from": "the Materials Project"}], "energy_above_that_mixture_meV_per_atom": 104}, "notes_on_the_results": {"notes": ["The magnetic order is undecided, since the lowest states are too close to rank with confidence."]}, "run_times": {"relaxation_and_ground_state": ["The learned potential PET-MAD, first guess at the structure, which DFT may not use (9 atoms): 9 s on 4 vCPUs (AMD EPYC).", "r²SCAN single point, 8 runs (9 atoms): from 17 s (200 k-points, light settings) to 53 s (200 k-points, spin-polarised, light settings) on 4 vCPUs (Intel Xeon), summing to 4.5 min.", "r²SCAN single point, 7 runs (spin-polarised): from 18 s (9 atoms, 588 k-points) to 83 s (18 atoms, 294 k-points) on 16 vCPUs, summing to 5.0 min.", "r²SCAN relaxation (9 atoms, 200 k-points, spin-polarised, 4 steps): 11 s on 16 vCPUs (AMD EPYC).", "r²SCAN relaxation (9 atoms, 200 k-points, 4 steps): 34 s on 4 vCPUs (Intel Xeon).", "r²SCAN single point with band energies (18 atoms, 294 k-points, bands at 72 k-points, spin-polarised): 3.9 min on 16 vCPUs (Intel Xeon).", "Together these used 2.8 vCPU-hours."]}}